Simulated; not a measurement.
{"formula": "CdS", "space_group": "P6_3mc", "property": "a dopant's or impurity's charge states, levels and formation energy", "of": {"defect": "interstitial Zn"}, "series": ["Guests between the atoms in CdS (P6_3mc)", "Zn between the atoms in different crystals"], "results": {"r²SCAN+rVV10": {"method": {"name": "r²SCAN+rVV10 supercell at one k-point, searched from several starting structures in PBEsol, with more supplied afterwards, corrected for its size, and set against HSE06's band edges, with the energies of the states that are stable or nearly so from a larger supercell of 96 atoms", "program": "VASP 6.6.1 for the supercells and the alignment of the band edges, and our DFT code for the host's permittivities, gap in HSE06 and competing phases, with our own scripts for the search, the relaxations and the size correction", "known_error": "As it's run here, against 10 measured levels of interstitials (all in Si or Ge), this method was 0.08 eV off on average, or 7% of the gap (18% at worst), where guessing mid-gap is 27% off. Any that it didn't find in the gap (2) count as at its edge. That passed our mark. The tests of the method as it's run here weren't blind: the calculation, and our rules for which values count, were refined after results on those cases had been seen, though nothing was fitted to them. Formation energies were checked only for 8 interstitial 3d metals in Si, and were 0.43 eV (16%) from measured ones on average, and mostly too low.", "formation_energies": "They are VASP's, all lowered by 0.05 eV, which is our DFT code's difference from it on single points at a charge of +2, each with its own elements. That is because VASP's PAW files here are lighter."}, "values": {"host_band_gap_in_HSE06_eV": 2.23, "stable_charges": [2, 0], "further_charges_may_be_stable": true, "transition_levels": [{"charges": "+2/0", "above_valence_band_eV": 1.97, "below_conduction_band_eV": 0.26}], "formation_energy_with_fermi_level_at_valence_band_top_eV": {"+2": -1.49, "+1": 0.54, "0": 2.45}, "formation_energy_with_fermi_level_in_mid_gap_eV": 0.74, "growth_for_these_energies": {"favours_the_defect": "most", "chemical_potentials_from_elements_at_0_K_eV": {"Zn": -0.38}, "in_equilibrium_with": ["elemental Cd", "solid ZnS from the Materials Project"]}}, "bader_charges": {"method": "Bader's partition of r²SCAN+rVV10's density in our DFT code, on VASP's structures and spins, in units of e. They are usually much smaller than formal charges.", "by_the_cell's_charge": {"+2": {"guest": 0.97, "nearest_neighbours": [{"element": "S", "count": 4, "mean_charge": -0.94, "in_the_perfect_crystal": -0.94}]}, "0": {"guest": 0.18, "nearest_neighbours": [{"element": "Cd", "count": 6, "mean_charge": 0.92, "in_the_perfect_crystal": 0.94}, {"element": "S", "count": 3, "mean_charge": -0.94, "in_the_perfect_crystal": -0.94}]}}}, "second_code": {"method": "Our DFT code repeated the stable states in r²SCAN+rVV10 as single points on VASP's structures and spins, with its own PAW files and its own energies of the elements. It then searched each for a lower electronic state, with the spin free and the atoms held. The structures, the band edges, any change in a larger supercell and any hydrogen-like estimate are taken from the first calculation, so those aren't checked.", "levels_above_valence_band": {"(+2/0)": {"VASP_eV": 1.97, "dft_eV": 1.98, "difference_as_percent_of_the_gap": 0.4}}, "formation_energy_from_the_elements_in_mid_gap": {"VASP_eV": 0.41, "dft_eV": 0.36, "difference_as_percent": -11.9}, "search_by_charge": {"+2": "It found no state more than 0.05 eV lower.", "0": "It found no state more than 0.05 eV lower."}}, "g0w0": {"method": "Our DFT code ran G₀W₀ from r²SCAN, without spin–orbit coupling, on the host's own cell, with a k-mesh of 4×4×3, and on the defect's closed shells, with the supercell's 48 sites and one k-point. A closed shell's quasiparticle gives the level with the atoms held, and our own code corrects that for the cell's size, taking its charge as a point. VASP's energy of the relaxation that follows is added where an electron leaves, and subtracted where one arrives. A level that takes several electrons at once is the mean of its steps. These levels weren't converged in the cell's size or checked against measurements, and a d or f level can depend strongly on the functional from which G₀W₀ starts.", "host's_gap_eV": 2.5, "levels": {"(+2/0)": {"r²SCAN+rVV10's_level_as_percent_of_HSE06's_gap": 88, "G₀W₀'s_level_above_its_valence_band_eV": 2.23, "as_percent_of_its_gap": 89, "steps": [{"from_charge": 2, "to_charge": 1, "G₀W₀'s_level_with_the_atoms_held_eV": 2.45, "r²SCAN+rVV10's_relaxation_energy_eV": 0.15, "change_in_a_larger_supercell_eV": -0.07, "doubt": "The guest has a host atom's site at a charge of +2 but not at +1, so this relaxation energy includes that rearrangement."}, {"from_charge": 0, "to_charge": 1, "G₀W₀'s_level_with_the_atoms_held_eV": 1.69, "r²SCAN+rVV10's_relaxation_energy_eV": 0.53}]}}}}, "HSE06": {"method": {"name": "HSE06 supercell at one k-point, with the atoms relaxed from where r²SCAN+rVV10 left them after a search in PBEsol, and from the structures that were supplied afterwards, and corrected for its size, with r²SCAN+rVV10's changes of energy in a larger supercell of 96 atoms", "program": "Our DFT code, after the semilocal runs in VASP 6.6.1, with our own scripts for the search, the relaxations and the size correction", "known_error": "As it's run here, against 9 measured levels of interstitials (all in Si or Ge), this method was 0.13 eV off on average, or 12% of the gap (28% at worst), where guessing mid-gap is 26% off. Any that it didn't find in the gap (2) count as at its edge. That missed our pass mark, since it lacked over a fifth of the levels. It gave no value for 1 more. The tests of the method as it's run here weren't blind: the calculation, and our rules for which values count, were refined after results on those cases had been seen, though nothing was fitted to them."}, "values": {"host_band_gap_eV": 2.23, "stable_charges": [2, 0], "further_charges_may_be_stable": true, "transition_levels": [{"charges": "+2/0", "above_valence_band_eV": 2.02, "below_conduction_band_eV": 0.2}]}}, "DD-RSH-CAM": {"method": {"name": "DD-RSH-CAM supercell at one k-point, with the atoms relaxed from where r²SCAN+rVV10 left them after a search in PBEsol, and from the structures that were supplied afterwards, and corrected for its size, with r²SCAN+rVV10's changes of energy in a larger supercell of 96 atoms", "program": "Our DFT code, after the semilocal runs in VASP 6.6.1, with our own scripts for the search, the relaxations and the size correction", "known_error": "As it's run here, against 9 measured levels of interstitials (all in Si or Ge), this method was 0.23 eV off on average, or 20% of the gap (54% at worst), and mostly too high, where guessing mid-gap is 26% off. Any that it didn't find in the gap (2) count as at its edge. That missed our pass mark, since it lacked over a fifth of the levels. It gave no value for 1 more. The tests of the method as it's run here weren't blind: the calculation, and our rules for which values count, were refined after results on those cases had been seen, though nothing was fitted to them."}, "values": {"host_band_gap_eV": 2.81, "stable_charges": [2, 0], "further_charges_may_be_stable": true, "transition_levels": [{"charges": "+2/0", "above_valence_band_eV": 2.54, "below_conduction_band_eV": 0.27}]}}}, "formation_energy_from_the_elements_in_mid_gap": {"about": "The guest comes from its element at 0 K, and any atom that it replaces returns to its own, so no compound limits their chemical potentials. The Fermi level is in the middle of HSE06's gap, and each method has its own lowest charge there. The elements have r²SCAN's structures and magnetic orders in each method, but for weak moments and moves worth under 0.05 eV, and any change that r²SCAN found in a larger supercell is added in each, unless the notes on HSE06 say otherwise. Unless it's noted otherwise, the r²SCAN and rev-vdW-DF2 values are VASP's, shifted by our DFT code's difference from it on single points in r²SCAN. The HSE06 value comes from the same code and supercells as its levels, with no dispersion forces. The rev-vdW-DF2 value comes from single points in VASP on r²SCAN's structures and spins, at each charge within 0.5 eV of the lowest in r²SCAN. HSE06's and rev-vdW-DF2's formation energies haven't been checked against measurements.", "r²SCAN+rVV10": {"program": "VASP, shifted towards our DFT code", "charge": 2, "energy_eV": 0.36}, "HSE06": {"program": "our DFT code", "charge": 2, "energy_eV": 0.45, "by_charge_with_fermi_level_at_valence_band_top_eV": {"+2": -1.78, "0": 2.27}}, "rev-vdW-DF2": {"program": "VASP, shifted towards our DFT code", "charge": 2, "energy_eV": 0.47}, "agreement": {"on_the_sign": "they agree", "spread_eV": 0.11, "spread_as_percent_of_the_mean_size": 26}}, "explaining_quantities": {"about": "These are for the first supercell, and the charges that came out stable, except those whose energy is only an estimate. Each functional relaxes from the last one's structure, and stops once it's predicted to gain under 8 meV more (16 in r²SCAN, after its first step), so distances may be a few hundredths of an Å off its own minimum, or still the last one's. One k-point can split bonds that should be equal, by as much as 6% for a soft centre in a narrow gap, and so a splitting of that size doesn't show a real distortion. A guest's move off its site may be false too. Orbitals are Kohn–Sham ones at the supercell's one k-point, which misses the band edges, and count from that functional's own valence-band top with no correction for the cell's charge, so they aren't transition levels. The nearest atoms needn't all be bonded.", "host_band_edges_on_r²SCAN+rVV10's_structure_with_the_mean_potentials_aligned": {"r²SCAN+rVV10": {"valence_band_top_eV": 0.0, "conduction_band_bottom_eV": 1.6}, "HSE06": {"valence_band_top_eV": -0.38, "conduction_band_bottom_eV": 1.85}}, "host_static_permittivity_in_r²SCAN_principal_values": [8.5, 8.5, 9.1], "r²SCAN+rVV10": {"moments_and_shares": "within VASP's atomic spheres", "by_charge": {"+2": {"no_atom_moved_in_this_functional": true, "nearest_atoms_Å": {"S": [2.26, 2.4, 2.43, 2.44]}, "largest_move_of_a_host_atom_Å": 2.64, "the_cell's_moment_μB": 0, "highest_filled_orbital": {"eV": -0.26, "percent_on_the_guest": 1}, "lowest_empty_orbital": {"eV": 2.2, "percent_on_the_guest": 0}}, "0": {"no_atom_moved_in_this_functional": true, "nearest_atoms_Å": {"S": [2.71, 2.75, 2.76, 3.37, 3.38], "Cd": [2.77, 2.78, 2.81, 3.1, 3.11, 3.13]}, "largest_move_of_a_host_atom_Å": 0.13, "the_cell's_moment_μB": 0, "highest_filled_orbital": {"eV": 1.38, "percent_on_the_guest": 36}, "lowest_empty_orbital": {"eV": 2.65, "percent_on_the_guest": 5}}}}, "HSE06": {"moments_and_shares": "Hirshfeld's and Voronoi's, in our DFT code", "by_charge": {"+2": {"nearest_atoms_Å": {"S": [2.27, 2.42, 2.44, 2.46]}, "largest_move_of_a_host_atom_Å": 2.63, "the_cell's_moment_μB": 0, "highest_filled_orbital": {"eV": -0.27, "percent_on_the_guest": 0}, "lowest_empty_orbital": {"eV": 2.85, "percent_on_the_guest": 1}}, "0": {"nearest_atoms_Å": {"S": [2.71, 2.75, 2.76], "Cd": [2.78, 2.79, 2.81, 3.11, 3.12, 3.13]}, "largest_move_of_a_host_atom_Å": 0.13, "the_cell's_moment_μB": 0, "highest_filled_orbital": {"eV": 1.62, "percent_on_the_guest": 33}, "lowest_empty_orbital": {"eV": 3.29, "percent_on_the_guest": 4}}}}, "DD-RSH-CAM": {"moments_and_shares": "Hirshfeld's and Voronoi's, in our DFT code", "by_charge": {"+2": {"nearest_atoms_Å": {"S": [2.28, 2.43, 2.45, 2.46]}, "largest_move_of_a_host_atom_Å": 2.63, "the_cell's_moment_μB": 0, "highest_filled_orbital": {"eV": -0.28, "percent_on_the_guest": 0}, "lowest_empty_orbital": {"eV": 3.51, "percent_on_the_guest": 1}}, "0": {"nearest_atoms_Å": {"S": [2.71, 2.74, 2.75], "Cd": [2.8, 2.8, 2.82, 3.12, 3.12, 3.14]}, "largest_move_of_a_host_atom_Å": 0.13, "the_cell's_moment_μB": 0, "highest_filled_orbital": {"eV": 1.89, "percent_on_the_guest": 34}, "lowest_empty_orbital": {"eV": 3.93, "percent_on_the_guest": 4}}}}}, "structure": {"host": {"relaxed_in": "r²SCAN+rVV10", "relaxed_by": "our DFT code", "cell": {"a": 4.144, "c": 6.736}, "sites": [["Cd", "2b", "1/3", "2/3", 0], ["S", "2b", "1/3", "2/3", 0.3768]], "starting_structure": "a measured one from the Crystallography Open Database"}, "defect_in_r²SCAN+rVV10": {"supercell_vectors_Å": [[8.287, 0.0, -6.736], [-4.144, 7.177, -6.736], [4.144, 7.177, 6.736]], "the_16_nearest_atoms_from_the_guest_by_charge_Å": {"+2": [["S", 0.03, 2.14, -0.75], ["S", -1.87, -1.37, -0.64], ["S", 1.9, -1.38, -0.63], ["S", 0.03, -0.25, 2.43], ["Cd", 0.06, -2.61, 1.19], ["Cd", 0.08, 2.17, -3.29], ["Cd", -2.03, 3.39, 0.07], ["Cd", 2.08, 3.39, 0.12], ["Cd", 0.0, 2.21, 3.37], ["Cd", -2.0, -1.41, -3.22], ["Cd", 2.04, -1.37, -3.22], ["Cd", -4.07, -0.24, 0.14], ["Cd", 4.08, -0.21, 0.1], ["S", 0.01, -0.19, -4.14], ["Cd", -2.12, -1.32, 3.5], ["Cd", 2.2, -1.31, 3.49]], "0": [["S", -2.12, -1.22, 1.16], ["S", 2.16, -1.23, 1.17], ["S", 0.03, 2.5, 1.17], ["Cd", 2.02, -1.2, -1.46], ["Cd", 0.0, 2.36, -1.47], ["Cd", -2.07, -1.19, -1.48], ["Cd", -2.06, 1.23, 1.96], ["Cd", 0.02, -2.4, 1.97], ["Cd", 2.11, 1.22, 1.96], ["S", 2.12, 1.21, -2.33], ["S", -2.12, 1.22, -2.33], ["S", -0.02, -2.47, -2.33], ["S", -4.09, 2.41, 1.07], ["S", 0.0, -4.76, 1.08], ["S", 4.16, 2.37, 1.07], ["Cd", 4.16, 2.39, -1.47]]}}}, "notes": {"on all the methods": ["Charges from +2 to 0 were calculated, in a supercell of 48 atoms whose images lie 10.7 Å apart. There, at one mean-value k-point, away from Γ, VASP relaxed 49 defect structures with PBEsol, and then, with r²SCAN+rVV10, the best at each charge that the defect held. A relaxation stops, often at its first step in the second functional, once it is predicted to gain under 4 meV more in the first or 8 meV in the second (16 after its first step), and that gain is counted. One that runs out of steps may have up to 50 meV left. The size correction (after Kumagai and Oba) uses a static permittivity of 8.5 to 9.1 by axis. Of the structures in PBEsol, 36 began from random places, at charges of +2, +1 and 0, and one of these came to no usable end. Where PBEsol left other forms near the best there, the lowest few were relaxed in r²SCAN+rVV10 too. Last, four in PBEsol began from the best structure of a nearby charge. That stage found no clearly lower state that is counted. After all that, one more structure was supplied, since other runs of ours suggested a lower state or a further stable charge. At +2 there was one that we had reached by relaxations, at this charge or others, from a starting structure with the guest in a host atom's place and that atom beside it. That one was relaxed in r²SCAN+rVV10 in the first supercell and, if it was sound there, in the larger one, which decides. That lowered r²SCAN+rVV10's own state by 0.27 eV at +2. Each form that we had reached so was also tried in PBEsol at any nearby charge where it seemed promising, and only the best were supplied.", "No run was made at a negative charge, since the search stops where PBEsol shows no level of the defect's own for more electrons, so such a state isn't ruled out.", "But for what was supplied, only its likeliest places and some random ones were calculated, so a lower one may have been missed.", "A guest that takes a host atom's site, and leaves that atom between the others, can count as this defect too, but the search often misses such forms. The values aren't compared with those of the two as separate defects, which may cost less.", "At a charge of +2 it has in effect taken one Cd's site in the first supercell, so the atom without a site is the host's.", "Only the nearest neighbours are listed, so longer bonds may be left out.", "Every value leaves out spin–orbit coupling, which in r²SCAN+rVV10 hardly changes the host's gap.", "The host was relaxed with its symmetry kept. On a coarser k-mesh that both codes took, VASP's gap with the supercell's PAW files differs from our DFT code's in HSE06 by −0.007 eV (−0.3%), and in DD-RSH-CAM by +0.011 eV (+0.4%).", "DD-RSH-CAM's share of exact exchange comes from the electronic permittivity in r²SCAN, and wasn't made self-consistent. Fitted to the screening in the random-phase approximation on r²SCAN's bands, its inverse range is 1.25 Å⁻¹.", "The search can still miss a lower structure. In 91 settled defects of a random sample, twelve further random starting structures at each charge that they held lowered the least energy at some Fermi level by over 0.1 eV in 11, in r²SCAN's first supercell. The median of those falls was 0.4 eV (17% of the gap), and the largest 1.9 eV. Counting unstable charges too, 27 of 424 states fell by over 0.1 eV. This record's values include no such further random structures.", "To scale any error here, 0.1 eV is 4.5% of this crystal's gap in HSE06. The tests and other runs of ours that the methods' notes cite mostly used earlier builds of the programs."], "on r²SCAN+rVV10": ["Aligned by the mean electrostatic potential, HSE06's valence-band top lies 0.38 eV below r²SCAN+rVV10's, and its conduction-band bottom 0.26 eV above r²SCAN+rVV10's, whose gap is 1.60 eV with the supercell's settings. Unless it is said below, a deep level stays put while those edges move, so its depth changes by that edge's shift.", "With r²SCAN+rVV10, VASP also relaxed the states that are stable or nearly so in a larger supercell, of 96 atoms whose images lie 13.5 Å apart, and corrected them likewise. That changed their energies by +0.04 eV at +2, −0.03 eV at +1 and −0.03 eV at 0. The results include those changes, while the structures and the relaxation that follows a capture are the first cell's. Any other charge takes the change of the nearest one that was repeated. Counting from the valence-band top, the first cell alone gave (+2/0) at 2.00 eV.", "The level (+2/0) takes more than one electron at once, but there the charge +1 lies 0.06 eV higher, so near that a negative U isn't shown.", "At a charge of +2, it has 4 S at 2.26 to 2.44 Å, and one Cd atom has moved 2.6 Å away from it. At a charge of 0, it has 3 S at 2.71 to 2.76 Å and 6 Cd at 2.77 to 3.13 Å.", "From its element at 0 K, whatever else that would form, it costs 0.38 eV less.", "Of that relaxation, 0.13 eV is the correction for the cell's size, mostly for the ions' polarisation beyond it. The motion and its forces are only those within the cell. By the forces that set off that motion, the phonons' mean energy is 23 meV, and so the Huang–Rhys factor is 23. That makes the band 0.26 eV wide at half its height in the cold, and 0.40 eV at 300 K. The two states' parabolas cross 0.91 eV up, which is the classical barrier to capture without light. Any error in HSE06's gap passes into these energies. That isn't among the levels above, since the state at a charge of +1 misses being stable by 0.06 eV where it comes nearest. In that state, with one unpaired electron and 40% of the atoms' spin on one Zn, it has 3 S at 2.49 Å and 3 Cd at 2.95 to 2.99 Å. Stiff modes rule the phonons' mean energy, so the Huang–Rhys factor is a lower bound. In our tests of an earlier version of this method in GaN, emission peaks were 0.15 to 0.9 eV too low, or 4 to 26% of its gap.", "With the Fermi level less than 0.74 eV above the valence-band top its energy is below zero, so it would form until it had pushed the Fermi level back.", "The chemical potentials rest on energies at 0 K in r²SCAN+rVV10, by our DFT code, of the elements, the host and any competing phases, each relaxed within its symmetry and searched for lower magnetic states in small cells. Those phases were picked from lists of known and predicted crystals by earlier calculations and learned potentials' estimates, so one may have been missed. Unmeasured cells that seem to be only the host with a little of the guest weren't counted."], "on HSE06": ["Our DFT code then relaxed the perfect cell and five of the defect's structures in HSE06, on the same lattice but without dispersion forces. The perfect cell's atoms hardly moved. The valence-band top and the gap of 2.23 eV are HSE06's by our DFT code for the crystal's own cell, whose atoms were relaxed likewise, but on a k-mesh and with its symmetry kept. That hardly changed the gap.", "At each structure's end our DFT code searched for a lower electronic state, with the net spin free. The atoms were held in that search, so it can miss a state that is lower only once they have moved. For the states that count it found none more than 0.03 eV lower.", "Last, this hybrid relaxed the defect straight from each supplied structure. At +2 that gave the state that counts, whose gain on relaxing is from there.", "With r²SCAN+rVV10, VASP also relaxed the states that are stable or nearly so in a larger supercell, of 96 atoms whose images lie 13.5 Å apart, and corrected them likewise. That changed their energies by +0.04 eV at +2, −0.03 eV at +1 and −0.03 eV at 0. HSE06 wasn't run in that cell, and its energies at those charges are given the same changes. Any other charge takes the change of the nearest one that was repeated. But the hybrid's state takes −0.02 eV at +1 instead, which is r²SCAN+rVV10's change for another of its structures or spins.", "As the Fermi level rises through the gap, the defect's charge goes from +2 to 0. (+2/0) lies 2.02 eV above the valence-band top and 0.20 eV below the conduction-band bottom. It takes more than one electron at once, but there the charge +1 lies 0.02 eV higher, so near that a negative U isn't shown. No negative state was found to be stable in the gap.", "Counting from the valence-band top, the study from r²SCAN+rVV10's energies, in the same gap, has (+2/0) at 1.97 eV.", "At a charge of +2, it has 4 S at 2.27 to 2.46 Å, and one Cd atom has moved 2.6 Å away from it. At a charge of 0, it has 3 S at 2.71 to 2.76 Å and 6 Cd at 2.78 to 3.13 Å.", "The defect's own relaxation in HSE06 gained 0.01 eV at +2, 0.01 eV at +1 and 0.01 eV at 0.", "The following capture's numbers are only for information, and aren't settled, since one of its two states isn't counted as stable. At a charge of 0 the defect can capture a hole from the valence-band top, which frees 2.00 eV. The atoms then move, by 4.5 amu^½ Å in mass-weighted distance, and give 0.59 eV to phonons, so the emission peaks at 1.41 eV. Of that relaxation, 0.14 eV is the correction for the cell's size, mostly for the ions' polarisation beyond it. The motion and its forces are only those within the cell. By the forces that set off that motion, the phonons' mean energy is 26 meV, and so the Huang–Rhys factor is 23. That makes the band 0.29 eV wide at half its height in the cold, and 0.43 eV at 300 K. The two states' parabolas cross 0.84 eV up, which is the classical barrier to capture without light. Any error in HSE06's gap passes into these energies. This capture is at the level (+1/0), 2.00 eV above the valence-band top and 0.22 eV below the conduction-band bottom. That isn't among the levels above, since the state at a charge of +1 misses being stable by 0.02 eV where it comes nearest. In that state, with one unpaired electron and 34% of the atoms' spin on one Zn, it has 3 S at 2.49 Å and 3 Cd at 2.96 to 3.00 Å."], "on DD-RSH-CAM": ["Our DFT code then relaxed the perfect cell and five of the defect's structures in DD-RSH-CAM, on the same lattice but without dispersion forces. The perfect cell's atoms hardly moved. The valence-band top and the gap of 2.81 eV are DD-RSH-CAM's by our DFT code for the crystal's own cell, whose atoms were relaxed likewise, but on a k-mesh and with its symmetry kept. That hardly changed the gap. DD-RSH-CAM's share of exact exchange falls from 100% at short range to 18% at long range, which is the inverse of the crystal's electronic permittivity, and is half way between at 0.4 Å.", "At each structure's end our DFT code searched for a lower electronic state, with the net spin free. The atoms were held in that search, so it can miss a state that is lower only once they have moved. For the states that count it found none more than 0.03 eV lower.", "Last, this hybrid relaxed the defect straight from each supplied structure. At +2 that gave the state that counts, whose gain on relaxing is from there.", "With r²SCAN+rVV10, VASP also relaxed the states that are stable or nearly so in a larger supercell, of 96 atoms whose images lie 13.5 Å apart, and corrected them likewise. That changed their energies by +0.04 eV at +2, −0.03 eV at +1 and −0.03 eV at 0. DD-RSH-CAM wasn't run in that cell, and its energies at those charges are given the same changes. Any other charge takes the change of the nearest one that was repeated. But the hybrid's state takes −0.02 eV at +1 instead, which is r²SCAN+rVV10's change for another of its structures or spins.", "As the Fermi level rises through the gap, the defect's charge goes from +2 to 0. (+2/0) lies 2.54 eV above the valence-band top and 0.27 eV below the conduction-band bottom. It takes more than one electron at once, but there the charge +1 lies 0.02 eV higher, so near that a negative U isn't shown. No negative state was found to be stable in the gap.", "Counting from the valence-band top, the study from r²SCAN+rVV10's energies, in HSE06's gap of 2.2 eV, has (+2/0) at 1.97 eV. That puts (+2/0) 0.26 eV below HSE06's conduction-band bottom.", "At a charge of +2, it has 4 S at 2.28 to 2.46 Å, and one Cd atom has moved 2.6 Å away from it. At a charge of 0, it has 3 S at 2.71 to 2.75 Å and 6 Cd at 2.80 to 3.14 Å.", "The defect's own relaxation in DD-RSH-CAM gained 0.02 eV at +2, 0.01 eV at +1 and 0.01 eV at 0.", "The following capture's numbers are only for information, and aren't settled, since one of its two states isn't counted as stable. At a charge of 0 the defect can capture a hole from the valence-band top, which frees 2.51 eV. Of that relaxation, 0.14 eV is the correction for the cell's size, mostly for the ions' polarisation beyond it. The motion and its forces are only those within the cell. By the forces that set off that motion, the phonons' mean energy is 26 meV, and so the Huang–Rhys factor is 23. That makes the band 0.30 eV wide at half its height in the cold, and 0.43 eV at 300 K. The two states' parabolas cross 1.5 eV up, which is the classical barrier to capture without light. Any error in DD-RSH-CAM's gap passes into these energies. This capture is at the level (+1/0), 2.51 eV above the valence-band top and 0.30 eV below the conduction-band bottom. That isn't among the levels above, since the state at a charge of +1 misses being stable by 0.02 eV where it comes nearest. In that state, with one unpaired electron and 34% of the atoms' spin on one Zn, it has 3 S at 2.50 Å and 3 Cd at 2.97 to 3.00 Å."]}, "run_times": ["HSE06 single point, with a search for lower states, in our DFT code (48 atoms): 164 s on 8 vCPUs (AMD EPYC).", "HSE06 relaxation, with a search for lower states, in our DFT code, 5 runs (48 to 49 atoms): 53 to 431 s each on 8 vCPUs (AMD EPYC, Intel Xeon).", "HSE06 band edges of the host in our DFT code (4 atoms): 5 s on 16 vCPUs (AMD EPYC).", "HSE06 relaxation of the host's own cell in our DFT code (4 atoms): 7 s on 8 vCPUs (AMD EPYC).", "DD-RSH-CAM single point, with a search for lower states, in our DFT code (48 atoms): 169 s on 8 vCPUs (AMD EPYC).", "DD-RSH-CAM relaxation, with a search for lower states, in our DFT code, 5 runs (48 to 49 atoms): 79 to 402 s each on 8 vCPUs (AMD EPYC, Intel Xeon).", "DD-RSH-CAM band edges of the host in our DFT code (4 atoms): 6 s on 16 vCPUs (AMD EPYC).", "DD-RSH-CAM relaxation of the host's own cell in our DFT code (4 atoms): 24 s on 8 vCPUs (Intel Xeon).", "HSE06 relaxation, with a search for lower states, in our DFT code (49 atoms): 14 s on one H100.", "HSE06 single point, with a search for lower states, in our DFT code (49 atoms): 14 s on one H100.", "DD-RSH-CAM relaxation, with a search for lower states, in our DFT code (49 atoms): 25 s on one H100.", "DD-RSH-CAM single point, with a search for lower states, in our DFT code (49 atoms): 19 s on one H100.", "HSE06 single point of a reference in our DFT code (2 atoms): 15 s on 8 vCPUs (AMD EPYC).", "r²SCAN+rVV10 single point, with a search for lower states, in our DFT code, 3 runs (48 to 49 atoms): 30 to 47 s each on 8 vCPUs (AMD EPYC, AMD EPYC 9755).", "r²SCAN+rVV10 single point of a reference in our DFT code (2 atoms): 4 s on 8 vCPUs (AMD EPYC).", "G₀W₀ of the host in our DFT code (4 atoms): 8 s on 16 vCPUs (AMD EPYC).", "G₀W₀ of a doped supercell in our DFT code, 2 runs (49 atoms): 77 to 291 s each on 16 vCPUs (AMD EPYC 9755, Intel Xeon)."]}